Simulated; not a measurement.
{"formula": "OsC4O4Cl2", "space_group": "C2/c", "property": "electric field gradients and quadrupole couplings", "method": {"name": "r²SCAN+rVV10", "program": "dft", "known_error": "These runs use's own PAW data, which differ from the ground state's."}, "notes": ["The gradients are for atoms at rest. Vzz is the tensor's principal value of largest size. A coupling is the size of eQVzz/h, for the isotope's tabulated quadrupole moment Q (Stone, IAEA, INDC(NDS)-0833, 2021). A site's number counts its element's sites in the structure's order.", "Spin–orbit coupling is left out, which can move the gradients at and beside Os. In our tests it moved some heavy elements' by next to nothing, and Bi's in Bi₂Se₃ by over half.", "We haven't compared a gradient at Os with measurement, so the known error doesn't cover it.", "The remaining notes are on the crystal's structure and ground state.", "In a crystal of molecules, the gap in r²SCAN+rVV10 was typically 35 to 45% narrower than by G₀W₀ in our tests."], "structure": {"cell": {"a": 6.549, "b": 10.159, "c": 11.418, "beta": 96.11}, "sites": [["Os", "4e", 0, 0.0703, 0.25], ["C", "8f", 0.0919, 0.2024, 0.1499], ["C", "8f", 0.2257, 0.4339, 0.6587], ["O", "8f", 0.0646, 0.4335, 0.6124], ["O", "8f", 0.1426, 0.2844, 0.0918], ["Cl", "8f", 0.1297, 0.8972, 0.1302]], "relaxed_in": "r²SCAN+rVV10", "starting_structure": "a measured one from the Crystallography Open Database"}, "values": {"sites": {"Os": {"Vzz_1e21_V_per_m2": -15.9, "asymmetry": 0.2, "Vzz_axis": "towards a neighbouring C", "isotope": "189Os", "quadrupole_coupling_size_MHz": 330, "highest_NQR_line_MHz": 166}, "C1": {"Vzz_1e21_V_per_m2": -6.65, "asymmetry": 0.03}, "C2": {"Vzz_1e21_V_per_m2": -7.49, "asymmetry": 0.01}, "O1": {"Vzz_1e21_V_per_m2": -3.78, "asymmetry": 0.14, "isotope": "17O", "quadrupole_coupling_size_MHz": 2.34, "highest_NQR_line_MHz": 0.699}, "O2": {"Vzz_1e21_V_per_m2": -1.99, "asymmetry": 0.28, "isotope": "17O", "quadrupole_coupling_size_MHz": 1.23, "highest_NQR_line_MHz": 0.364}, "Cl": {"Vzz_1e21_V_per_m2": 21.4, "asymmetry": 0.08, "isotope": "35Cl", "quadrupole_coupling_size_MHz": 42.3, "highest_NQR_line_MHz": 21.2}}}, "ground_state": {"method": "r²SCAN+rVV10", "program": "dft", "energy_above_hull_meV_per_atom": 98, "magnetic_order": "none"}, "notes_on_the_results": {"notes": ["By Löwdin's projections in the DFT code, Os's d orbitals hold 6.66 electrons, and dxy + dx²−y² − (dxz + dyz)/2 − dz² is +0.04, with z along the axis of Vzz. These counts move charge from anions to cations, so they compare only between sites with like neighbours, and to about 0.03 electron. A positive imbalance makes Vzz more positive, but uneven p orbitals, which aren't counted, often outweigh it."]}, "run_times": {"this_property": ["r²SCAN+rVV10 single point with electric field gradients (22 atoms, 108 k-points): 46 s on 4 vCPUs (Intel Xeon).", "r²SCAN+rVV10 single point (22 atoms, 108 k-points): 16 s on 16 vCPUs (AMD EPYC).", "Together these used 7.3 vCPU-minutes."]}}